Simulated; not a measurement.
{"formula": "CaCoCH", "space_group": "P4/nmm", "property": "band gap", "method": {"name": "HSE06, without phonons or spin–orbit coupling", "program": "dft", "known_error": "In our tests HSE06 closed several narrow gaps, of up to 0.3 eV, and an optical one of 0.75 eV. A zero can also be false where the real crystal has a lower symmetry."}, "notes": ["The remaining notes are on the crystal's structure and ground state.", "r²SCAN puts the magnetic metals Cr, Fe and Co too low in energy beside many of their compounds, so this crystal's energy above the hull may be too high."], "values": {"band_gap_eV": 0.0}, "structure": {"origin_choice": 2, "cell": {"a": 3.396, "c": 7.837}, "sites": [["Ca", "2c", 0.25, 0.25, 0.3237], ["Co", "2a", 0.75, 0.25, 0], ["C", "2c", 0.25, 0.25, 0.8812], ["H", "2b", 0.75, 0.25, 0.5]], "relaxed_in": "r²SCAN", "starting_structure": "a calculated one, made by putting other elements into a structure from the Materials Project or the Crystallography Open Database and relaxing it with the learned potential PET-OMat"}, "ground_state": {"method": "r²SCAN", "program": "dft", "energy_above_hull_meV_per_atom": 92, "band_gap_eV": 0.0, "magnetic_order": "none"}, "run_times": {"this_property": ["HSE06 single point with band energies (8 atoms, 216 k-points, bands at 5 k-points): 11 s on 16 vCPUs (Intel Xeon).", "HSE06 single point (8 atoms, 216 k-points): 9 s on 16 vCPUs (Intel Xeon).", "Together these used 5.3 vCPU-minutes."]}}